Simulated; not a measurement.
{"formula": "LaSn3Se6", "space_group": "P2_1/m", "property": "band gap", "method": {"name": "HSE06, without phonons or spin–orbit coupling, but for the values that name the coupling", "program": "dft", "known_error": "In our tests HSE06 closed several narrow gaps, of up to 0.3 eV, and an optical one of 0.75 eV. A zero can also be false where the real crystal has a lower symmetry."}, "notes": ["The calculation keeps the crystal's symmetry, so it could miss a gap that needs orbitals or charges to order, or atoms to pair."], "values": {"band_gap_eV": 0.0, "band_gap_with_spin_orbit_eV": 0.0}, "structure": {"cell": {"a": 12.012, "b": 4.096, "c": 12.327, "beta": 117.2}, "sites": [["La", "2e", 0.2218, 0.25, 0.0698], ["Sn", "2e", 0.3675, 0.25, 0.4946], ["Sn", "2e", 0.6326, 0.25, 0.1635], ["Sn", "2e", 0.9414, 0.25, 0.7111], ["Se", "2e", 0.1284, 0.25, 0.4608], ["Se", "2e", 0.2106, 0.25, 0.7925], ["Se", "2e", 0.5556, 0.25, 0.331], ["Se", "2e", 0.5822, 0.25, 0.9326], ["Se", "2e", 0.7302, 0.25, 0.7305], ["Se", "2e", 0.9744, 0.25, 0.0984]], "relaxed_in": "r²SCAN+rVV10", "starting_structure": "a calculated one from the Alexandria database"}, "ground_state": {"method": "r²SCAN+rVV10", "program": "dft", "energy_above_hull_meV_per_atom": 73, "band_gap_eV": 0.0, "band_gap_with_spin_orbit_eV": 0.0, "magnetic_order": "none"}, "notes_on_the_results": {"notes": ["The valence and conduction bands overlap, by at least 0.58 eV.", "When HSE06 is made self-consistent with spin–orbit coupling, any gap is still under 0.05 eV."]}, "run_times": {"this_property": ["HSE06 single point with band energies (20 atoms, 36 k-points, bands at 12 k-points): 58 s on 32 vCPUs (AMD EPYC).", "HSE06+SOC single point with band energies (20 atoms, 36 k-points, bands at 2 k-points): 24 min on 8 vCPUs (AMD EPYC).", "Together these used 3.8 vCPU-hours."]}}